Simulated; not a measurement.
{"formula": "GdNiAl4", "space_group": "Cmcm", "property": "altermagnetism and spin splitting", "method": {"name": "r²SCAN", "program": "dft", "known_error": "Its classing of a given order agreed with a second analysis for all 137 antiferromagnets in our tests, so it is as sure as the calculated order and structure."}, "notes": ["The remaining notes are on the crystal's structure and ground state.", "r²SCAN can choose the wrong magnetic order in a metal."], "structure": {"cell": {"a": 4.06, "b": 15.464, "c": 6.569}, "sites": [["Gd", "4c", 0, 0.3837, 0.25], ["Ni", "4c", 0, 0.7259, 0.25], ["Al", "4a", 0, 0, 0], ["Al", "4c", 0, 0.5779, 0.25], ["Al", "8f", 0, 0.1903, 0.053]], "relaxed_in": "r²SCAN", "starting_structure": "a calculated one from the Materials Project"}, "values": {"is_altermagnet": false, "largest_spin_moment_within_a_sphere_μB": 7.13}, "ground_state": {"method": "r²SCAN", "program": "dft", "energy_above_hull_meV_per_atom": 0, "magnetic_order": "antiferromagnetic"}, "notes_on_the_results": {"notes": ["In the calculated order, spins are parallel out to 4.06 Å, and opposed in all of the Gd–Gd pairs at 4.87 Å and in none at 5.66 Å. The real crystal's pattern can be another.", "It isn't an altermagnet, since a translation takes one spin's atoms to the other's, which makes the two spins' bands the same at every k-point. None of the orders that were searched is one."]}}